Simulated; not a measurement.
{"formula": "Zr6FeAl2", "space_group": "P-62m", "property": "core-level shift in X-ray photoemission", "of": {"line": "Fe 2p", "reference": "LaFePO, in space group 129"}, "method": {"name": "r²SCAN without spin–orbit coupling, with a core electron lifted to the Fermi level on one atom in a supercell of 72 atoms, and the valence electrons relaxed (ΔSCF). Our own script subtracts the reference crystal's result", "program": "VASP 6.6.1", "known_error": "Our only tests on magnets were ten lines of Fe, Co, Ni, NiO, Co₃Sn₂S₂, CuBi₂O₄ and VN (to which r²SCAN gives moments), of which divalent Cu's lay 1.5 eV below the measured one, and the others from 0.7 below to 0.4 above, while in ionic oxides without moments most lines were about 1 eV too high."}, "notes": ["A positive shift is a higher binding energy than the reference's. The initial-state part is from the level's depth in the ground state, and the screening part is positive where the hole is screened less well than in the reference. Satellites, vibrations and surfaces are left out.", "The level's depth is from the crystal's own cell, and the screening part from two runs of the supercell with the same settings, with the hole and without. There the hole's atom is a species of its own, and the others may have softer PAW files.", "The reference was calculated at its structure as relaxed in r²SCAN.", "The remaining notes are on the crystal's structure and ground state.", "r²SCAN puts the magnetic metals Cr, Fe and Co too low in energy beside many of their compounds, so one that has been made can seem unstable, most of all where that element is among its competing phases.", "A non-collinear magnetic order, of which none was calculated, may be lower.", "r²SCAN can give a metal moments that are too large, or that the real one lacks, and can choose the wrong order."], "caution": "Some of these results are doubtful; see the notes after them.", "values": {"binding_energy_from_the_fermi_level_eV": 706.86, "binding_energy_shift_eV": 0.06, "initial_state_part_eV": 0.03, "screening_part_eV": 0.03, "counted_from": "the Fermi level", "reference_counted_from": "the Fermi level"}, "structure": {"cell": {"a": 7.952, "c": 3.332}, "sites": [["Zr", "3f", 0.3975, 0, 0], ["Zr", "3g", 0.7493, 0, 0.5], ["Fe", "1a", 0, 0, 0], ["Al", "2d", "1/3", "2/3", 0.5]], "relaxed_in": "r²SCAN", "starting_structure": "a measured one from the Crystallography Open Database"}, "ground_state": {"method": "r²SCAN", "program": "our DFT code", "energy_above_hull_meV_per_atom": 40, "magnetic_order": "antiferromagnetic"}, "notes_on_the_results": {"notes": ["The spins were started in the crystal's antiferromagnetic order. The reference, LaFePO, is calculated with no moments allowed, so any shift includes what the moments themselves do. The calculated moment on Fe, if it is real, would split the line into a multiplet. That is left out, since the level is averaged over both spins, so a spectrum's tallest peak may lie elsewhere. The hole changes its atom's valence moment from 1.4 to 0.5 μB. A real line then has satellites, and this is the energy of its best screened part."]}, "run_times": {"this_property": ["VASP, r²SCAN ground state with its core levels, 2 runs: 13 min (8 atoms, 648 k-points) and 3.4 h (18 atoms, 240 k-points, spin-polarised) on 16 vCPUs (AMD EPYC).", "VASP, r²SCAN ΔSCF core-level binding energy from a ground state and a core-hole run, 2 runs: 51 min (64 atoms, 3×3×3 k-mesh) and 2.0 h (72 atoms, 16 k-points, spin-polarised) on 16 vCPUs.", "Together these used 104 vCPU-hours.", "Its runs, timed or not, include those on its reference."]}}